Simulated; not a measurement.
{"formula": "VCrCo2", "space_group": "P4/mmm", "property": "relaxed structure and formation energy", "method": {"name": "r²SCAN", "program": "dft", "known_error": "On magnetic metals in our tests, it missed measured formation enthalpies by 0.08 eV per atom and volumes by 2% on average. Its competing phases and elements may have used any of our builds. Put on one zero, their energies agreed within 0.13 meV per atom in nine of ten, but about one magnetic run in fifty ended in another state."}, "notes": ["A learned potential took the relaxation's first steps, and DFT finished it. No distortion of lower symmetry was looked for, except any that an order of spins or orbitals brings, so the crystal may be unstable against one.", "The hull is built from a list of measured and predicted phases of these elements, in the same method. Most of those were relaxed by a learned potential and then loosely by DFT, which in a few left the potential's cell as it was.", "In our tests the cohesive energies of 22 transition metals missed by 0.4 eV per atom on average, and a compound carries its elements' errors in proportion.", "The states at the Fermi level are averaged over about 0.1 eV.", "The formation energy is relative to bcc V, antiferromagnetic bcc Cr and ferromagnetic fcc Co (lower in r²SCAN than its usual form).", "Our list of phases has no other structure of this formula, so none was compared.", "r²SCAN puts the magnetic metals Cr, Fe and Co too low in energy beside many of their compounds, so one that has been made can seem unstable, most of all where that element is among its competing phases. In our tests, the formation energies of CoSb, Co₂P, Zr₂Co, HfCo₂, FeGe, FeSi and Cr₃Si lay about 0.1 to 0.2 eV per atom above measured ones, but those of Pt's alloys with Cr or Fe (CrPt₃, FePt, FePt₃ and Fe₃Pt) lay about as far below.", "r²SCAN can give a metal moments that are too large, or that the real one lacks, and can choose the wrong order."], "caution": "Some of these results are doubtful; see the notes after them.", "structure": {"cell": {"a": 4.044, "c": 2.887}, "sites": [["V", "1a", 0, 0, 0], ["Cr", "1c", 0.5, 0.5, 0], ["Co", "2e", 0, 0.5, 0.5]], "relaxed_in": "r²SCAN", "before_relaxation": {"source": "a calculated one from the Alexandria database", "space_group": "P4/mmm", "cell": {"a": 3.576, "c": 3.529}, "sites": [["V", "1a", 0, 0, 0], ["Cr", "1c", 0.5, 0.5, 0], ["Co", "2e", 0, 0.5, 0.5]]}}, "values": {"formation_energy_eV_per_atom": -0.026, "energy_above_hull_meV_per_atom": 52, "cohesive_energy_eV_per_atom": 4.43, "band_gap_eV": 0.0, "states_at_fermi_level_per_eV_per_atom": 0.66, "unenhanced_sommerfeld_coefficient_mJ_per_K2_per_mol_of_atoms": 1.56, "density_g_per_cm3": 7.76, "volume_Å3_per_atom": 11.8, "magnetic_order": "ferromagnetic", "kind_of_order_is_decided_in_this_method": true, "net_moment_μB_per_formula_unit": 4.88, "dimensions_of_bonding": 3, "is_polar": false, "nearest_neighbours_Å": {"Cr–Co": 2.48, "V–Co": 2.48}, "neighbours": {"V": "8 Co at 2.48 Å, 4 Cr at 2.86 Å and 2 V at 2.89 Å", "Cr": "8 Co at 2.48 Å, 4 V at 2.86 Å and 2 Cr at 2.89 Å", "Co": "4 V at 2.48 Å, 4 Cr at 2.48 Å and 6 Co (4 at 2.86 and 2 at 2.89 Å)"}, "lowest_mixture_of_other_formulas": [{"formula": "VCo", "space_group": "Pm-3m", "share_of_atoms": 0.5, "formation_energy_eV_per_atom": -0.155, "structure_is_from": "the Materials Project"}, {"formula": "Co", "share_of_atoms": 0.25}, {"formula": "Cr", "share_of_atoms": 0.25}], "energy_above_that_mixture_meV_per_atom": 52}, "notes_on_the_results": {"notes": ["The crystal's relaxation moved far from the starting structure."]}, "run_times": {"relaxation_and_ground_state": ["The learned potential PET-OMat, first guess at the structure, which DFT may not use (4 atoms): 9 s on 4 vCPUs (AMD EPYC).", "r²SCAN single point, 3 runs (4 atoms, spin-polarised): from 52 s (972 k-points, light settings) to 2.7 min (1,024 k-points, light settings) on 4 vCPUs (Intel Xeon), summing to 4.5 min.", "r²SCAN relaxation, 2 runs (4 atoms, spin-polarised): 17 s (784 k-points, 4 steps) and 42 s (864 k-points, 11 steps) on 4 vCPUs (Intel Xeon).", "r²SCAN relaxation, 4 runs (spin-polarised): from 12 s (4 atoms, 784 k-points, 8 steps) to 38 s (8 atoms, 420 k-points, 8 steps) on 16 vCPUs, summing to 1.9 min.", "r²SCAN single point, 15 runs (light settings): from 7 s (4 atoms, 882 k-points) to 56 s (8 atoms, 448 k-points, spin-polarised) on 4 vCPUs (Intel Xeon), summing to 5.3 min.", "r²SCAN single point, 5 runs (spin-polarised): from 12 s (8 atoms, 8×8×8 k-mesh, light settings) to 39 s (16 atoms, 256 k-points, light settings) on 16 vCPUs (Intel Xeon), summing to 1.8 min.", "r²SCAN single point with band energies (4 atoms, 4,320 k-points, bands at 385 k-points, spin-polarised): 37 s on 16 vCPUs (Intel Xeon).", "Together these used 1.9 vCPU-hours."]}}